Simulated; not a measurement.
{"guest": "Sb", "face": "tetragonal MoSi₂(112)", "about": "Sb in place of Mo, from the face inwards. That bears on whether it gathers at the face of a growing film of MoSi2, or is buried in it. The face was cut from the crystal with a = 3.22, c = 7.87 Å, with Si outermost. Its outer atoms shift off their symmetric places, in patterns that lie within 0.02 eV a cell of one another.", "method": "Plane-wave PAW DFT in VASP 6.6.1, with its usual datasets at 450 eV. rev-vdW-DF2 made the structures, from the proposals of the learned potential PET-MAD. RPBE, BEEF-vdW and r²SCAN+rVV10 are single points on those, with all lengths scaled to each one's own lattice. The face is an ideal one, in a small cell with no other defect, and energies are electronic unless they say otherwise. The slab is Mo20Si48, 10.3 Å thick with its lowest 20 atoms held, in a cell of 0.83 nm² by 24 Å. Its k-mesh is 3×2 shifted for structures and 4×4 shifted for energies, which are extrapolated from a Gaussian smearing of 0.2 eV, and have a dipole correction. The slab's runs have no spin, and each state was tested for a magnet from one start in rev-vdW-DF2. As the clean slab relaxed, an atom moved by 0.34 Å from the ideal cut. Against rev-vdW-DF2's, lengths are +0.5% in RPBE, +0.0% in BEEF-vdW, -0.5% in r²SCAN+rVV10. The guest is counted from SbH3 less 3/2 H2, in the gas, and the atom that it replaces from solid Mo, which needn't be in equilibrium with this compound.", "search": "One Mo atom was replaced in each of 3 of its planes. At each site, PET-MAD relaxed 32 starts up to 1.5 Å off the site, and DFT the lowest one or two that stayed within 2.4 Å of it and left the other atoms on theirs. Any structure in which whole planes of the film had slid was set aside, even if lower, since these values are for the unfaulted film. The guest may be lower between the atoms, on top of the face, or where a neighbour has filled the site, none of which is sought here, and nor is any barrier.", "known_errors": ["Our check against measurements, mostly quoted ones, had only lone atoms in pure metals, with no halogen and only two on a lattice site. It added the interstitials' zero-point energies. For the deepest H's energy against the enthalpy of solution in the bulk, in 14 cases (H), rev-vdW-DF2 was off by a mean 0.11 eV (24% of their mean size), and by 21% in the changes between them, which met our mark. The first figure is 42% in RPBE, 52% in BEEF-vdW and 23% in r²SCAN+rVV10. For the face's state against the deepest, beside the enthalpy of segregation, in 15 cases (C, S, Si and H), rev-vdW-DF2 was off by a mean 0.29 eV (23% of their mean size), and by 56% in the changes between them, which missed our mark. The first figure is 25% in RPBE, 25% in BEEF-vdW and 30% in r²SCAN+rVV10. Those on a lattice site were off by 0.70 eV (50%) and 0.75 eV (79%), against measurements that we had marked beforehand as weak.", "In random samples, the differences between a case's states and tops moved by a mean 0.01 eV (1% of their mean size) and at most 0.10 eV, in 174 cases, with two more k-points each way in rev-vdW-DF2. Lone atoms' formation energies then moved by a mean 0.01 eV (1% of their mean size) and at most 0.14 eV, in 171 cases. The Bader charges' grid wasn't tested.", "Our DFT code, a second code with its own datasets, differed on the energies between states and tops by a mean 0.02 eV (1% of their mean size) and at most 0.14 eV, in 122 cases, and in r²SCAN+rVV10 by a mean 0.02 eV (1% of their mean size) and at most 0.15 eV, in 122 cases. It didn't repeat the formation energies.", "On lattice sites, a larger slab moved those differences in rev-vdW-DF2 by a mean 0.11 eV (13% of their mean size) and at most 0.53 eV, in 18 cases, and the formation energies by a mean 0.09 eV (5% of their mean size) and at most 0.59 eV, in 20 cases.", "Between the atoms, a larger slab moved those differences in rev-vdW-DF2 by a mean 0.08 eV (4% of their mean size) and at most 0.37 eV, in 9 cases, and the formation energies by a mean 0.05 eV (4% of their mean size) and at most 0.20 eV, in 9 cases.", "With three times the starts, on the same potential, 1 of 119 states and 1 of 15 tops were new or over 0.05 eV lower."], "sites": [{"site_under_the_outermost_atoms_Å": 1.1, "outcome": "No minimum was found with the guest on that site. DFT's starts ended 2 with one of the film's atoms moved by over 1.5 Å and 2 with the guest over 2.4 Å from the site."}, {"site_under_the_outermost_atoms_Å": 3.1, "the_guest_lies": "in the site", "formation_energy_eV": {"rev-vdW-DF2": 2.94, "RPBE": 3.54, "BEEF-vdW": 3.32, "r²SCAN+rVV10": 3.76, "range": "0.82 eV, 24% of their mean size", "signs": "agree"}, "energy_over_that_at_5.0_Å_eV": {"rev-vdW-DF2": -1.04, "RPBE": -1.0, "BEEF-vdW": -1.02, "r²SCAN+rVV10": -1.06, "range": "0.06 eV, 6% of their mean size", "signs": "agree"}, "in_rev-vdW-DF2": {"move_off_the_site_Å": 0.44, "height_over_the_clean_face's_outermost_atoms_Å": -2.64, "nearest_neighbours_Å": {"Si": [2.74, 2.81, 2.81, 2.84, 2.85, 2.88, 2.88, 3.01, 3.08, 3.22], "Mo": [2.91, 2.91]}, "bader_charge_e": 0.15, "largest_move_of_a_film_atom_Å": 1.12, "it_and_its_neighbours_Å": "Sb 0.00 0.00 -2.64; Si 0.00 2.32 -1.18; Si -2.38 1.03 -3.73; Si 2.38 1.03 -3.73; Si 0.00 -2.57 -1.44; Si 0.00 2.25 -4.38; Si -2.54 -1.35 -2.44; Si 2.54 -1.35 -2.44; Mo -2.28 0.99 -1.14; Mo 2.29 1.00 -1.14; Si 0.00 -2.42 -4.44; Si 0.00 -0.17 -5.72; Si 0.00 0.34 0.56"}}, {"site_under_the_outermost_atoms_Å": 5.0, "the_guest_lies": "in the site", "formation_energy_eV": {"rev-vdW-DF2": 3.99, "RPBE": 4.53, "BEEF-vdW": 4.33, "r²SCAN+rVV10": 4.82, "range": "0.83 eV, 19% of their mean size", "signs": "agree"}, "in_rev-vdW-DF2": {"move_off_the_site_Å": 0.27, "height_over_the_clean_face's_outermost_atoms_Å": -4.78, "nearest_neighbours_Å": {"Si": [2.71, 2.77, 2.77, 2.78, 2.78, 2.81, 2.81, 2.85, 2.86, 2.94], "Mo": [3.02, 3.02]}, "bader_charge_e": 0.07, "largest_move_of_a_film_atom_Å": 0.46, "it_and_its_neighbours_Å": "Sb 0.00 0.00 -4.78; Si 0.00 2.37 -3.46; Si 0.00 -0.06 -2.02; Si 0.00 -2.47 -3.53; Si -2.43 -1.24 -4.27; Si 2.43 -1.24 -4.27; Si 2.43 1.08 -5.69; Si -2.43 1.08 -5.69; Si 0.00 2.32 -6.44; Si 0.00 -0.07 -7.64; Si 0.00 -2.41 -6.46; Mo 2.24 1.04 -3.04; Mo -2.24 1.04 -3.04"}}], "doubts": ["Some of these results are doubtful; see the notes after them."], "notes_on_the_results": {"doubts": ["The state at 3.1 Å isn't the lowest that was found. A structure with one of the film's atoms moved by over 1.5 Å lies 0.91 eV lower, in rev-vdW-DF2 on the structures' mesh, and such structures weren't sought for themselves."]}, "run_times": ["rev-vdW-DF2 single points on a crystal at several volumes in VASP, 2 runs (1 to 3 atoms): 353 to 444 s each on 16 vCPUs (AMD EPYC).", "RPBE single points on a crystal at several volumes in VASP, 2 runs (1 to 3 atoms): 25 to 72 s each on 16 vCPUs (AMD EPYC).", "BEEF-vdW single points on a crystal at several volumes in VASP, 2 runs (1 to 3 atoms): 420 to 454 s each on 16 vCPUs (AMD EPYC).", "r²SCAN+rVV10 single points on a crystal at several volumes in VASP, 2 runs (1 to 3 atoms): 94 to 568 s each on 16 vCPUs (AMD EPYC).", "a search with the learned potential PET-MAD, 4 runs (68 atoms): 77 to 174 s each on 16 vCPUs (AMD EPYC).", "rev-vdW-DF2 relaxation of a slab in VASP, with the learned potential PET-MAD choosing the steps, 9 runs (68 atoms): 489 to 2,619 s each on 16 vCPUs (AMD EPYC, Intel Xeon).", "rev-vdW-DF2 single point on a slab in VASP, with Bader's charges by critic2, 3 runs (68 atoms): 603 to 667 s each on 16 vCPUs (AMD EPYC, Intel Xeon).", "RPBE, BEEF-vdW and r²SCAN+rVV10 single points on a slab in VASP, 3 runs (68 atoms): 2,379 to 4,214 s each on 16 vCPUs (AMD EPYC, Intel Xeon).", "rev-vdW-DF2 test for spin in VASP, 3 runs (68 atoms): 1,066 to 1,163 s each on 16 vCPUs (AMD EPYC).", "rev-vdW-DF2 relaxation of a molecule, and its single points in four functionals, in VASP, 2 runs (2 to 4 atoms): 132 to 213 s each on 16 vCPUs (AMD EPYC)."]}